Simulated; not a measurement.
{"formula": "MgFeP", "space_group": "P4/nmm", "property": "altermagnetism and spin splitting", "method": {"name": "r²SCAN", "program": "dft", "known_error": "Its classing of a given order agreed with a second analysis for all 137 antiferromagnets in our tests, so it is as sure as the calculated order and structure."}, "notes": ["These values belong to the calculated collinear order, which may well not be the real one, and another order would have others.", "The remaining notes are on the crystal's structure and ground state.", "r²SCAN puts the magnetic metals Cr, Fe and Co too low in energy beside many of their compounds, so one that has been made can seem unstable, most of all where that element is among its competing phases.", "In square sheets of Fe in tetrahedra, r²SCAN gives moments that are too large, and often a gap. Real crystals with such sheets are mostly metals, with smaller moments or, as in FeSe and LiFeAs, no magnetic order.", "r²SCAN can give a metal moments that are too large, or that the real one lacks, and can choose the wrong order."], "values": {"is_altermagnet": false, "largest_spin_moment_within_a_sphere_μB": 2.81}, "structure": {"origin_choice": 2, "cell": {"a": 3.731, "c": 6.369}, "sites": [["Mg", "2c", 0.25, 0.25, 0.34], ["Fe", "2a", 0.75, 0.25, 0], ["P", "2c", 0.25, 0.25, 0.7498]], "relaxed_in": "r²SCAN", "starting_structure": "a calculated one from the Open Quantum Materials Database"}, "ground_state": {"method": "r²SCAN", "program": "dft", "energy_above_hull_meV_per_atom": 47, "magnetic_order": "antiferromagnetic"}, "notes_on_the_results": {"notes": ["In the calculated order, spins are parallel out to 5.90 Å, and opposed in all of the Fe–Fe pairs at 6.37 Å and in all at 6.89 Å. The real crystal's pattern can be another.", "It isn't an altermagnet, since a translation takes one spin's atoms to the other's, which makes the two spins' bands the same at every k-point. None of the orders that were searched is one."]}}